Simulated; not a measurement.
{"formula": "NaNd(SO4)2", "space_group": "P-1", "property": "phonon spectrum", "method": {"name": "harmonic phonons by finite displacements in r²SCAN", "program": "Our DFT code for the forces and phonopy 4.13 for the interpolation, with our own scripts for the force constants and sums", "known_error": "In our tests of r²SCAN on insulators without moments, the highest optical frequency at Γ, without any longitudinal shift, was typically 1.3% from the measured one (91 crystals) and the entropy at 298 K 1.2% (62), with nine in ten within about 6 and 4%, but one soft polar mode was 30% too low."}, "notes": ["The force constants are from frozen waves at 8 distinct wavevectors, on a superlattice that is at least 12 Å across.", "The LO–TO splitting is from Born charges and ε∞ found by perturbation theory in our DFT code with r²SCAN.", "The optical frequencies at Γ are without the shift of the longitudinal modes.", "The sums over the modes are given whether or not the crystal survives to each temperature, and leave out anharmonicity and thermal expansion.", "The sums also lack the part of the 4f electrons that are held in the core.", "An instability between the calculated wavevectors could be missed, as could a weak one to a uniform strain.", "The Debye temperature is that of a Debye spectrum with the same mean frequency, and can lie far from the usual one, which rests on the sound waves.", "The dispersion's lines are in the reciprocal axes of the conventional cell, and run from Γ up to the wave that doubles the primitive cell. A point with * is interpolated, which is least sure for the lowest branches, and can make a real mode imaginary. At ζ = 0 the longitudinal modes have their shift for that direction.", "Wavevectors q are in the reciprocal axes of the conventional cell.", "Our tests of these vibrations against measurement had no crystal with a partly filled 4f shell in the core.", "The remaining notes are on the crystal's structure and ground state.", "Nd is calculated as trivalent, with its 4f electrons held in the core, so their moment and levels are left out. Its PAW file is pslibrary's, regenerated with an added f projector that was set by agreement with VASP.", "The gap in r²SCAN is usually too narrow, but the 4f levels that are left out, above all Pr's and Tb's, can really lie inside a wide gap, and make the real one narrower still."], "structure": {"cell": {"a": 6.313, "b": 6.952, "c": 7.123, "alpha": 99.05, "beta": 96.35, "gamma": 90.7}, "sites": [["Na", "2i", 0.0595, 0.193, 0.2876], ["Nd", "2i", 0.3618, 0.6947, 0.2048], ["S", "2i", 0.1323, 0.3177, 0.7856], ["S", "2i", 0.4361, 0.7873, 0.7144], ["O", "2i", 0.0023, 0.1608, 0.8406], ["O", "2i", 0.0175, 0.5268, 0.2494], ["O", "2i", 0.247, 0.2458, 0.621], ["O", "2i", 0.2856, 0.7927, 0.5404], ["O", "2i", 0.3026, 0.393, 0.9445], ["O", "2i", 0.3115, 0.794, 0.879], ["O", "2i", 0.4108, 0.0446, 0.2535], ["O", "2i", 0.4399, 0.391, 0.3126]], "relaxed_in": "r²SCAN", "starting_structure": "a measured one from the Crystallography Open Database"}, "values": {"has_imaginary_modes": false, "highest_frequency_cm-1": 1248, "optical_frequencies_at_gamma_cm-1": [68, 82, 92, 98, 99, 105, 108, 111, 119, 119, 128, 131, 140, 145, 156, 160, 163, 169, 171, 181, 185, 188, 192, 198, 206, 207, 209, 215, 230, 236, 239, 247, 248, 402, 402, 435, 452, 467, 471, 531, 534, 580, 583, 591, 595, 596, 606, 609, 616, 653, 655, 661, 665, 985, 988, 1016, 1021, 1070, 1077, 1092, 1096, 1107, 1115, 1127, 1128, 1156, 1162, 1183, 1184], "highest_longitudinal_frequency_at_gamma_cm-1": 1248, "frequencies_at_zone_boundary_cm-1": {"q = (0, 0, 1/2)": [36, 56, 57, 68, 84, 86, 99, 100, 112, 115, 120, 120, 131, 136, 138, 142, 149, 159, 163, 164, 167, 178, 181, 188, 189, 199, 202, 206, 216, 217, 226, 230, 239, 242, 244, 251, 400, 402, 443, 448, 468, 468, 528, 536, 581, 585, 592, 593, 605, 608, 610, 615, 654, 656, 661, 663, 986, 989, 1017, 1018, 1075, 1078, 1094, 1096, 1115, 1125, 1141, 1141, 1162, 1165, 1197, 1211], "q = (0, 1/2, 0)": [46, 50, 73, 77, 81, 95, 97, 108, 109, 113, 117, 125, 130, 133, 136, 140, 147, 152, 162, 170, 171, 175, 177, 184, 192, 194, 199, 208, 211, 211, 221, 235, 237, 240, 246, 253, 403, 404, 439, 447, 468, 472, 528, 535, 588, 589, 591, 595, 603, 604, 608, 610, 655, 658, 660, 664, 985, 989, 1017, 1019, 1070, 1078, 1098, 1108, 1112, 1119, 1139, 1141, 1175, 1180, 1197, 1200], "q = (1/2, 0, 0)": [49, 58, 73, 85, 89, 100, 101, 107, 111, 114, 121, 123, 130, 137, 139, 154, 157, 157, 158, 160, 174, 179, 182, 184, 197, 200, 206, 208, 209, 226, 228, 232, 238, 244, 252, 253, 401, 402, 435, 451, 464, 471, 519, 520, 583, 586, 592, 594, 599, 601, 607, 611, 656, 663, 675, 682, 986, 988, 1016, 1021, 1072, 1092, 1099, 1102, 1108, 1114, 1126, 1128, 1145, 1164, 1227, 1228], "q = (1/2, 0, 1/2)": [60, 71, 74, 84, 101, 103, 107, 108, 116, 121, 127, 128, 130, 136, 142, 149, 150, 159, 162, 170, 177, 178, 184, 187, 188, 192, 201, 209, 218, 226, 232, 237, 239, 242, 251, 266, 399, 404, 442, 446, 465, 466, 516, 522, 583, 586, 592, 597, 598, 600, 607, 611, 658, 659, 675, 676, 986, 988, 1017, 1018, 1068, 1075, 1095, 1102, 1111, 1114, 1134, 1139, 1142, 1161, 1213, 1245], "q = (0, 1/2, 1/2)": [63, 72, 86, 86, 94, 95, 99, 104, 108, 116, 125, 130, 131, 139, 142, 144, 151, 154, 161, 169, 172, 175, 182, 185, 186, 191, 192, 196, 219, 220, 230, 230, 237, 242, 246, 254, 402, 403, 441, 451, 469, 471, 528, 535, 585, 589, 593, 598, 601, 602, 610, 610, 656, 656, 660, 662, 986, 989, 1016, 1018, 1071, 1088, 1095, 1097, 1111, 1122, 1131, 1150, 1174, 1186, 1197, 1200], "q = (1/2, 1/2, 0)": [67, 75, 86, 87, 95, 100, 104, 109, 120, 123, 124, 130, 136, 139, 143, 149, 151, 154, 164, 170, 173, 176, 182, 191, 194, 198, 204, 206, 208, 211, 222, 233, 236, 247, 252, 262, 402, 403, 438, 447, 465, 470, 517, 519, 586, 589, 591, 596, 598, 603, 606, 607, 658, 660, 676, 676, 986, 988, 1017, 1020, 1070, 1082, 1092, 1107, 1112, 1116, 1124, 1133, 1146, 1182, 1219, 1226], "q = (1/2, 1/2, 1/2)": [68, 80, 86, 94, 100, 106, 107, 115, 120, 123, 132, 136, 138, 140, 145, 150, 157, 161, 169, 170, 172, 175, 179, 186, 186, 194, 197, 202, 219, 224, 228, 233, 234, 241, 256, 275, 400, 405, 439, 450, 466, 468, 517, 520, 584, 588, 593, 594, 598, 602, 605, 609, 658, 659, 672, 674, 985, 988, 1016, 1018, 1066, 1083, 1091, 1096, 1108, 1111, 1135, 1143, 1148, 1169, 1225, 1232]}, "dispersion_cm-1": {"(ζ, 0, 0)": {"ζ = 0": [0, 0, 0, 68, 82, 92, 99, 99, 106, 108, 111, 119, 119, 130, 131, 140, 145, 156, 160, 163, 169, 179, 181, 185, 191, 192, 198, 207, 209, 214, 230, 236, 237, 239, 248, 297, 402, 402, 435, 452, 467, 471, 531, 534, 580, 583, 591, 595, 596, 606, 609, 616, 655, 661, 663, 679, 986, 988, 1016, 1021, 1077, 1092, 1094, 1096, 1107, 1115, 1127, 1129, 1156, 1183, 1183, 1241], "ζ = 1/4*": [30, 37, 73, 79, 91, 92, 96, 100, 109, 113, 115, 120, 126, 130, 134, 141, 154, 158, 160, 165, 167, 174, 183, 185, 190, 194, 202, 209, 210, 219, 231, 234, 237, 241, 250, 281, 401, 402, 435, 452, 466, 471, 525, 527, 581, 585, 591, 594, 597, 604, 607, 614, 656, 662, 670, 681, 986, 989, 1016, 1021, 1074, 1093, 1095, 1099, 1107, 1116, 1125, 1128, 1151, 1169, 1206, 1239], "ζ = 1/2": [49, 58, 73, 85, 89, 100, 101, 107, 111, 114, 121, 123, 130, 137, 139, 154, 157, 157, 158, 160, 174, 179, 182, 184, 197, 200, 206, 208, 209, 226, 228, 232, 238, 244, 252, 253, 401, 402, 435, 451, 464, 471, 519, 520, 583, 586, 592, 594, 599, 601, 607, 611, 656, 663, 675, 682, 986, 988, 1016, 1021, 1072, 1092, 1099, 1102, 1108, 1114, 1126, 1128, 1145, 1164, 1227, 1228]}, "(0, ζ, 0)": {"ζ = 0": [0, 0, 0, 68, 82, 92, 98, 99, 105, 108, 111, 119, 119, 128, 131, 140, 146, 159, 160, 166, 169, 178, 181, 187, 192, 195, 201, 206, 207, 209, 224, 230, 236, 245, 248, 282, 402, 402, 435, 452, 467, 471, 531, 534, 583, 585, 591, 595, 602, 606, 609, 616, 654, 655, 661, 665, 985, 988, 1016, 1021, 1073, 1077, 1092, 1105, 1115, 1127, 1127, 1156, 1159, 1183, 1183, 1211], "ζ = 1/4*": [28, 32, 64, 78, 86, 89, 95, 98, 102, 112, 116, 119, 121, 133, 138, 141, 145, 154, 162, 169, 171, 176, 184, 184, 188, 194, 201, 204, 208, 210, 224, 230, 236, 245, 248, 270, 402, 403, 436, 450, 468, 472, 529, 535, 586, 586, 591, 595, 603, 605, 607, 614, 654, 656, 661, 665, 985, 988, 1016, 1020, 1071, 1078, 1095, 1105, 1115, 1122, 1134, 1145, 1174, 1178, 1187, 1208], "ζ = 1/2": [46, 50, 73, 77, 81, 95, 97, 108, 109, 113, 117, 125, 130, 133, 136, 140, 147, 152, 162, 170, 171, 175, 177, 184, 192, 194, 199, 208, 211, 211, 221, 235, 237, 240, 246, 253, 403, 404, 439, 447, 468, 472, 528, 535, 588, 589, 591, 595, 603, 604, 608, 610, 655, 658, 660, 664, 985, 989, 1017, 1019, 1070, 1078, 1098, 1108, 1112, 1119, 1139, 1141, 1175, 1180, 1197, 1200]}, "(0, 0, ζ)": {"ζ = 0": [0, 0, 0, 68, 82, 92, 99, 102, 106, 108, 111, 119, 119, 131, 134, 140, 152, 157, 160, 168, 169, 178, 181, 186, 192, 193, 203, 207, 209, 215, 227, 230, 236, 240, 248, 270, 402, 402, 435, 452, 467, 471, 531, 534, 581, 583, 591, 595, 606, 608, 609, 616, 654, 655, 661, 665, 987, 988, 1016, 1021, 1077, 1078, 1092, 1098, 1115, 1127, 1128, 1152, 1156, 1178, 1183, 1213], "ζ = 1/4*": [23, 31, 58, 67, 83, 84, 99, 100, 104, 113, 115, 123, 127, 129, 138, 142, 154, 156, 162, 163, 168, 177, 182, 186, 191, 197, 202, 206, 213, 216, 226, 233, 235, 241, 246, 262, 401, 402, 438, 450, 468, 470, 529, 535, 581, 584, 592, 594, 605, 608, 610, 615, 654, 656, 661, 664, 986, 988, 1016, 1020, 1075, 1079, 1092, 1098, 1115, 1126, 1132, 1151, 1158, 1169, 1191, 1212], "ζ = 1/2": [36, 56, 57, 68, 84, 86, 99, 100, 112, 115, 120, 120, 131, 136, 138, 142, 149, 159, 163, 164, 167, 178, 181, 188, 189, 199, 202, 206, 216, 217, 226, 230, 239, 242, 244, 251, 400, 402, 443, 448, 468, 468, 528, 536, 581, 585, 592, 593, 605, 608, 610, 615, 654, 656, 661, 663, 986, 989, 1017, 1018, 1075, 1078, 1094, 1096, 1115, 1125, 1141, 1141, 1162, 1165, 1197, 1211]}}, "density_of_states": {"bin_width_cm-1": 100, "percent_of_modes": [9, 28, 13, 0, 8, 9, 10, 0, 0, 3, 7, 10, 2]}, "mean_frequency_cm-1": 479, "mean_frequency_by_element_cm-1": {"Na": 144, "Nd": 140, "S": 690, "O": 510}, "debye_temperature_of_the_mean_frequency_K": 918, "widest_gap_cm-1": 303, "branch_groups": [{"branches": 36, "range_cm-1": [0, 298], "kinetic_energy_percent": {"O": 56, "Na": 17, "Nd": 17, "S": 11}}, {"branches": 2, "range_cm-1": [399, 405], "kinetic_energy_percent": {"O": 100}}, {"branches": 2, "range_cm-1": [435, 453], "kinetic_energy_percent": {"O": 99}}, {"branches": 2, "range_cm-1": [464, 472], "kinetic_energy_percent": {"O": 100}}, {"branches": 2, "range_cm-1": [516, 536], "kinetic_energy_percent": {"O": 99}}, {"branches": 8, "range_cm-1": [580, 616], "kinetic_energy_percent": {"O": 78, "S": 22}}, {"branches": 4, "range_cm-1": [653, 682], "kinetic_energy_percent": {"O": 77, "S": 22}}, {"branches": 2, "range_cm-1": [985, 989], "kinetic_energy_percent": {"O": 98}}, {"branches": 2, "range_cm-1": [1016, 1021], "kinetic_energy_percent": {"O": 99}}, {"branches": 12, "range_cm-1": [1066, 1248], "kinetic_energy_percent": {"O": 56, "S": 44}}], "zero_point_energy_meV_per_atom": 89.0, "vibrational_free_energy_meV_per_atom": {"50 K": 89, "100 K": 87, "200 K": 77, "298 K": 60, "600 K": -22, "1000 K": -183}, "vibrational_entropy_J_per_K_mol_atoms": {"50 K": 1.6, "100 K": 5.7, "200 K": 13.2, "298 K": 19.2, "600 K": 32.6, "1000 K": 44.1}, "isochoric_heat_capacity_J_per_K_mol_atoms": {"50 K": 3.6, "100 K": 8.4, "200 K": 13.4, "298 K": 16.5, "600 K": 21.5, "1000 K": 23.5}, "isochoric_specific_heat_at_298_K_J_per_g_K": 0.553, "mean_on_site_force_constant_N_per_m": {"Na": 32, "Nd": 214, "S": 1249, "O": 365}, "rms_displacement_along_one_axis_at_298_K_Å": {"Na": 0.149, "Nd": 0.076, "S": 0.082, "O": 0.111}, "rms_displacement_along_one_axis_at_0_K_Å": {"Na": 0.075, "Nd": 0.033, "S": 0.042, "O": 0.063}, "rms_displacement_by_axis_at_298_K_Å": {"Na": {"a": 0.129, "b": 0.13, "c": 0.181}, "Nd": {"a": 0.07, "b": 0.076, "c": 0.083}, "S": {"a": 0.079, "b": 0.082, "c": 0.086}, "O": {"a": 0.105, "b": 0.112, "c": 0.116}}}, "ground_state": {"method": "r²SCAN", "program": "our DFT code", "energy_above_hull_meV_per_atom": 0, "magnetic_order_without_4f_moments": "none"}, "notes_on_the_results": {"notes": ["The zone's boundary is listed only where a wave doubles the cell. The softest mode there has 39% of its kinetic energy on Nd, 36% on O and 18% on S."]}, "run_times": {"this_property": ["Our DFT code, r²SCAN single point, 334 runs: from 10 s (24 atoms, 48 k-points) to 35 s (48 atoms, 24 k-points) on 16 vCPUs (AMD EPYC), summing to 2.1 h.", "Our DFT code, r²SCAN DFPT permittivity and Born charges with their ground state (24 atoms, 36 k-points): 95 s on 16 vCPUs (AMD EPYC).", "phonopy, phonon spectrum and thermal properties from given force constants (24 atoms): 11 s on 4 vCPUs (AMD EPYC).", "phonopy, phonon density of states from given force constants (24 atoms): 5 s on 4 vCPUs (AMD EPYC).", "phonopy, phonon dispersion from given force constants (24 atoms): 2 s on 4 vCPUs (AMD EPYC).", "Together these used 34 vCPU-hours."]}}